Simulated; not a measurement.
{"formula": "La3Zn4Ga4", "space_group": "Immm", "property": "optical response and colour of a metal", "method": {"name": "r²SCAN", "program": "dft", "known_error": "In our tests on 21 metals, its reflectance near 633 nm missed the measured one by 4 percentage points in the median, but by 19 to 28 in copper, TiN and AuAl₂, and in an earlier test by 38 in VN."}, "notes": ["The spectrum is that of independent particles, without local fields or spin–orbit coupling. The free electrons' damping isn't calculated, but taken as 0.1 eV. The transitions between bands are smeared by 0.1 eV, and their lifetimes, which would smooth peaks and dips, are left out.", "A reflectance is a flat surface's at normal incidence, and the colour is that of its mirror reflection in daylight. They and ε are means over polarisations. The film is free-standing and has that mean ε, and the sunlight is AM1.5G. The sphere is far smaller than the wavelength, and a value for a range is a mean over photon energy.", "r²SCAN misplaces the f levels of La, so the transitions from or to them are unreliable.", "The lowest plasmon is taken as the first energy at which ε₁ rises through zero with an ε₂ under 2, or under 5 if that zero is sharp. The strongest peak of energy loss can lie far higher. Over 8 eV ε₁ often grazes zero, so the plasmon can be many eV wide, and another zero could have counted. Its energy hasn't been tested against measurement."], "structure": {"cell": {"a": 4.369, "b": 4.36, "c": 25.231}, "sites": [["La", "2a", 0, 0, 0], ["La", "4j", 0.5, 0, 0.3479], ["Zn", "4i", 0, 0, 0.2503], ["Zn", "4j", 0.5, 0, 0.0967], ["Ga", "4i", 0, 0, 0.4499], ["Ga", "4j", 0.5, 0, 0.1952]], "relaxed_in": "r²SCAN", "starting_structure": "a calculated one from the Alexandria database"}, "values": {"unscreened_plasma_energy_of_free_electrons_eV": 3.21, "least_unscreened_plasma_energy_over_polarisations_eV": 2.39, "polarisation_of_plasmon_and_onset": "along b", "lowest_plasmon_eV": 12.93, "interband_onset_eV": null, "reflectance_percent": {"450 nm": 49, "550 nm": 51, "633 nm": 50, "650 nm": 50}, "permittivity_at_633_nm": {"ε1": 3.0, "ε2": 18}, "interband_ε2": {"0.5 eV": 83, "0.75 eV": 36, "1 eV": 27, "1.25 eV": 20, "1.5 eV": 19, "2 eV": 18, "3 eV": 13, "5 eV": 8.6}, "colour_CIELAB": {"L*": 76, "a*": -1, "b*": 1, "C*": 2}, "sunlight_absorbed_by_an_opaque_piece_percent": 45, "daylight_through_a_10_nm_film_percent": 25, "width_of_hyperbolic_range_eV": 0.0, "absorption_of_a_small_sphere_in_water_um2_per_um3": {"400 to 700 nm": 16, "700 to 1350 nm": 6.7}, "mean_interband_ε2_from_800_to_2500_nm": 32}, "ground_state": {"method": "r²SCAN", "program": "dft", "energy_above_hull_meV_per_atom": 18, "magnetic_order": "none"}, "notes_on_the_results": {"notes": ["The free electrons' plasma energy is 3.21 eV (3.3 along a, 3.7 along b and 2.4 along c). The plasmon is given for light polarised along b, where the crystal conducts best. That polarisation's ε₁ first rises through zero at 1.30 eV, but with an ε₂ of 14 that is too damped to count as a plasmon. The lowest zero that is sharp, or has little loss, is the plasmon at 12.93 eV.", "For light polarised along b, the ε₂ of the transitions between bands is already over 1 at 0.3 eV, the lowest energy that is looked at, so no onset is given. A clear window, in which it stays under 1 just above the plasmon, is looked for only where the plasmon lies under 5 eV.", "At 633 nm, by axis, ε is 7.5 + 18i along a, 2.5 + 20i along b and −0.90 + 16i along c. Depending on the polarisation, it reflects 48% along a, 51% along b and 52% along c, a contrast of 4 points.", "The absorption of a small sphere of it in water has no strong, clear peak between 0.5 and 5 eV, but rises to 61 μm² per μm³ by 5 eV. The sphere's plasmon needs ε₁ near −3.5 and a small ε₂.", "From 0.91 eV to 2.61 eV, ε₁ is negative for one polarisation and positive for another, and that is the widest of several such stretches. But to count as hyperbolic it has to be larger in size than ε₂ in both, and no such range is 0.05 eV wide. Within that stretch it comes nearest at 1.36 eV, where ε is 4.8 + 20i along a, 2.4 + 16i along b and −8.0 + 23i along c."]}, "run_times": {"this_property": ["r²SCAN single point with independent-particle optics (11 atoms, 240 k-points, 105 empty bands, k·p interpolation between the k-points): 43 min on 4 vCPUs (AMD EPYC)."]}}